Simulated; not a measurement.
{"formula": "BaCaTiO4", "space_group": "P2_1/m", "property": "electric field gradients and quadrupole couplings", "method": {"name": "r²SCAN", "program": "dft", "known_error": "In our tests on 74 crystals, 83 quadrupole couplings of various elements lay typically 10% from the measured ones, and within 25% four times in five, though small ones can be far off."}, "notes": ["The gradients are for atoms at rest. Vzz is the tensor's principal value of largest size. A coupling is the size of eQVzz/h, for the isotope's tabulated quadrupole moment Q (Stone, IAEA, INDC(NDS)-0833, 2021). A site's number counts its element's sites in the structure's order.", "The remaining notes are on the crystal's structure and ground state.", "In a wide-gap oxide of Ti, V, Nb, Ta, Mo or W, the gap in r²SCAN is typically 0 to 15% below the measured edge of absorption, by our tests."], "caution": "Some of these results are doubtful; see the notes after them.", "structure": {"cell": {"a": 5.854, "b": 5.942, "c": 7.116, "beta": 108.02}, "sites": [["Ba", "2e", 0.2229, 0.25, 0.4374], ["Ca", "2e", 0.3132, 0.25, 0.9643], ["Ti", "2e", 0.7648, 0.25, 0.831], ["O", "2e", 0.9528, 0.25, 0.6696], ["O", "2e", 0.9672, 0.25, 0.0759], ["O", "4f", 0.4497, 0.5173, 0.2122]], "relaxed_in": "r²SCAN", "starting_structure": "a calculated one from the Alexandria database"}, "values": {"sites": {"Ba": {"Vzz_1e21_V_per_m2": -16.6, "asymmetry": 0.39, "isotope": "137Ba", "quadrupole_coupling_size_MHz": 95.0, "highest_NQR_line_MHz": 48.7}, "Ca": {"Vzz_1e21_V_per_m2": -2.09, "asymmetry": 0.31, "isotope": "43Ca", "quadrupole_coupling_size_MHz": 2.06, "highest_NQR_line_MHz": 0.437}, "Ti": {"Vzz_1e21_V_per_m2": -4.13, "asymmetry": 0.79, "Vzz_axis": "at 54° to its shortest bond (to O)", "isotope": "49Ti", "quadrupole_coupling_size_MHz": 24.6, "highest_NQR_line_MHz": 4.93}, "O1": {"Vzz_1e21_V_per_m2": -1.68, "asymmetry": 0.29, "isotope": "17O", "quadrupole_coupling_size_MHz": 1.04, "highest_NQR_line_MHz": 0.307}, "O2": {"Vzz_1e21_V_per_m2": -1.38, "asymmetry": 0.21, "isotope": "17O", "quadrupole_coupling_size_MHz": 0.852, "highest_NQR_line_MHz": 0.253}, "O3": {"Vzz_1e21_V_per_m2": -1.34, "asymmetry": 0.98, "isotope": "17O", "quadrupole_coupling_size_MHz": 0.831, "highest_NQR_line_MHz": 0.22}}}, "ground_state": {"method": "r²SCAN", "program": "dft", "energy_above_hull_meV_per_atom": 98, "magnetic_order": "none"}, "notes_on_the_results": {"notes": ["Where the asymmetry is near 1, Vzz's sign and axis say little."]}, "run_times": {"this_property": ["r²SCAN single point with electric field gradients (14 atoms, 160 k-points): 24 s on 4 vCPUs (AMD EPYC)."]}}